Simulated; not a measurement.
{"formula": "MgAu8Al2", "space_group": "C2/m", "property": "orbital make-up of the electronic states", "method": {"name": "r²SCAN, with Löwdin's projections of the states", "program": "our DFT code", "known_error": "In our tests on 61 crystals, our DFT code and VASP agreed within 0.05 eV on a centre and 1 point on a share nine times in ten, but another choice of orbitals often changes a share by 10 to 60% of itself, and typically moves a centre by 0.1 eV, or by 0.3 for an early metal's d and 0.7 for a metal's p."}, "notes": ["Our DFT code projects the states on free atoms' orbitals, made orthogonal by Löwdin's method, and our own script averages over energy, so counts and shares are approximate.", "A shell's centre is the mean energy of the middle 80% of its filled states, over all its element's atoms, and its marks are the means around their 10% and 90% points. Its count includes its share of the bonds, so a formally empty shell has one too.", "Energies are from the Fermi level, and states are counted down to −12 eV, or −17 for Al 3p. A shell may have gaps between its marks, so its centre is a mean and needn't be a level. Weight in a distant band can pull a mark far out, and the centre too.", "Densities of states are of both spins, and are converged to about 5%, except beside narrow peaks and in dips. Those at the Fermi level are averaged over about 0.1 eV, so beside a steep edge they take in its tail.", "These states are calculated without spin–orbit coupling, which would split Au 5d."], "caution": "Some of these results are doubtful; see the notes after them.", "structure": {"cell": {"a": 14.621, "b": 4.074, "c": 6.629, "beta": 109.49}, "sites": [["Mg", "2a", 0, 0, 0], ["Au", "4i", 0.1076, 0, 0.4633], ["Au", "4i", 0.1758, 0, 0.9265], ["Au", "4i", 0.3461, 0, 0.7792], ["Au", "4i", 0.4612, 0, 0.2679], ["Al", "4i", 0.2855, 0, 0.3371]], "relaxed_in": "r²SCAN", "starting_structure": "a calculated one from the Alexandria database"}, "values": {"filled_shells": {"Au 5d": {"electrons_per_atom": 9.7, "centre_eV": -5.11, "lower_mark_eV": -6.9, "upper_mark_eV": -3.2}, "Al 3p": {"electrons_per_atom": 2.5, "centre_eV": -4.69, "lower_mark_eV": -8.3, "upper_mark_eV": -0.8}}, "states_at_the_fermi_level_per_eV_per_atom": 0.21, "mean_states_per_eV_per_atom_in_ranges_from_the_fermi_level": {"−1.5 to 0 eV": 0.26, "−0.3 to 0 eV": 0.22, "0 to 0.3 eV": 0.23, "0 to 1.5 eV": 0.27}, "shares_at_the_fermi_level_percent": {"Al 3p": 25, "Au 5d": 20, "the rest": 55}, "states_at_the_fermi_level_per_eV_per_atom_of_its_element": {"Au 5d": 0.06, "Al 3p": 0.3}}, "ground_state": {"method": "r²SCAN", "program": "our DFT code", "energy_above_hull_meV_per_atom": 15, "magnetic_order": "none"}, "notes_on_the_results": {"notes": ["Within 1.5 eV of the Fermi level the density of states, per eV and atom and averaged over about 0.1 eV, is highest (0.36) at +1.45 eV. Within 1.5 eV of the Fermi level it is lowest (0.21) at the Fermi level.", "The rest of the states lies in shells that aren't named, such as most elements' outer s, or in no orbital, as between the atoms. At the Fermi level it is so large that the named shells are a poor description. Most metals' empty p shells aren't projected on, so their neighbours' counts and shares take in part of that weight."]}, "run_times": {"this_property": ["Our DFT code, r²SCAN single point with density of states (11 atoms, 486 k-points, 3,179-point k-mesh for the density of states): 76 s on 16 vCPUs (AMD EPYC)."]}}